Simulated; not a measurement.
{"material": "amorphous Si₀.₆Zr₀.₄O₂ on Si", "family": "amorphous insulators on silicon, germanium and other cubic channels", "design": {"channel": "Si", "host": "Si", "guest": "Zr", "share": 0.4, "nitrogen": 0}, "what": "one periodic stack of amorphous Si₀.₆Zr₀.₄O₂ and Si(001), with two interfaces", "formula": "Zr16O96Si112", "method": "A stack is periodic, with two abrupt interfaces on Si(001), and has no native oxide, interlayer, hydrogen or fixed charge. The insulator has just enough extra anions to take the electrons of the faces' cut bonds. The insulator was melted and quenched between the faces by the learned potential PET-MAD, with every mass set to 25 u, under restraints that keep the channel whole, its back bonds free of anions, the anions apart and the film unpolarised. Then r²SCAN relaxed it for up to about eight steps at one k-point, with the channel's inner planes held, and lined up the two sides by the potentials at their atoms. The insulator's edges are medians over 6 cells of the glass alone, which PET-MAD quenched and r²SCAN relaxed. They are from PBE0 with 1/ε∞ of exact exchange, in one snapshot of PET-MAD's zero-point and 300 K vibrations. The channel's edges are HSE06's at r²SCAN's lattice, with the valence edge raised as spin–orbit coupling raises r²SCAN's. The code is our DFT code, but for the channel's lattice and spin–orbit shift and the glass's ε∞, which are VASP's.", "check_against_measurements": {"summary": "This method failed its check, against internal photoemission from one group on 12 channels and photoemission from seven groups on silicon. Between channels, a change in the insulator's conduction edge over the channel's valence edge was 0.68 eV off (root mean square), where 0.5 was allowed and predicting no change gives 0.70. A change of insulator was 0.69 eV off for electrons, against 0.64, and 0.87 for holes, against 0.92. Without silica, both were about twice as far off as predicting no change. Against internal photoemission, the conduction edges of insulators other than silica lay 0.5 eV too low on silicon, on average, and 0.5 eV too high on germanium. Barriers for holes were 0.7 eV too high on average, and Al₂O₃'s and HfO₂'s on silicon 0.9 to 2.3 eV too high. Nine of the alloy channels weren't compared, SiGe among them. The channel's gap, which the barrier for electrons subtracts, is unchecked, as are the density, the permittivity and the bonds.", "properties": {}}, "caveats": ["The potential feels no long-range field, and it sets where the ions near the interface end up, and so the interface's dipole. Melting eight pairs again in r²SCAN moved their mean barriers by up to 0.7 eV, and the standard errors leave that out.", "A stack has a gap if r²SCAN gives it over 0.3 eV at its one k-point. The others are averaged in, and the mean is unsound if they are the majority.", "By our own rule, a cell is partly crystallised if its cations' strongest Bragg peak is over half a perfect crystal's. Glassy ones have 0.15 to 0.4 of it, and some lie between.", "The hybrid's gaps of these glasses can miss those of real films by about 2 eV either way. Silica's is 9.9 eV against a measured 8.9 (Afanas'ev and Stesmans, 2000)."], "against_photoemission": "This very pair wasn't compared. In the check's Si₀.₆Hf₀.₄O₂ on Si, the insulator's conduction edge over the channel's valence edge is 0.28 eV above one group's measured value, and the barrier for holes is 1.22 eV above one group's measured value. In the check's SiO₂ on Si, the insulator's conduction edge over the channel's valence edge is 0.11 eV below the median of 3 series of measurements (whose values span 0.2 eV), and the barrier for holes is 1.13 eV above the median of 5 series of measurements (whose values span 0.5 eV). This design may miss by another amount.", "this_stack": {"electron_barrier_ev": 2.073, "hole_barrier_ev": 4.559, "r2scan_gap_at_one_k_point_ev": 1.244}, "mean_of_all_stacks": {"electron_barrier_ev": 2.07, "hole_barrier_ev": 4.562, "percent_with_a_gap": 100.0}, "partly_crystallised": false, "strongest_bragg_peak_of_the_cations": 0.191, "mean_atom_of_the_channel_faces": {"bonds_to_insulator_anions": 2.0, "bonds_to_insulator_cations": 0.0, "bonds_along_the_face": 0.0, "share_with_under_four_bonds": 0.0}, "largest_force_left_ev_angstrom": 0.081, "quench_ps": 13.8, "structure_from_learned_potential": {"lattice_angstrom": [[10.88, 0.0, 0.0], [0.0, 10.88, 0.0], [0.0, 0.0, 32.104]], "sites_fractional": [["Si", 0.9933, 0.9595, 0.4254], ["Si", 0.2663, 0.2889, 0.4258], ["Si", 0.0258, 0.5264, 0.4171], ["Si", 0.2269, 0.7323, 0.4184], ["Si", 0.5263, 0.0289, 0.433], ["Si", 0.74, 0.2299, 0.4234], ["Si", 0.4864, 0.4807, 0.4219], ["Si", 0.7708, 0.7726, 0.4223], ["Si", 0.131, 0.3803, 0.378], ["Si", 0.3731, 0.1271, 0.3887], ["Si", 0.1226, 0.8694, 0.376], ["Si", 0.3805, 0.6269, 0.3815], ["Si", 0.6289, 0.3706, 0.3812], ["Si", 0.887, 0.119, 0.3855], ["Si", 0.6229, 0.8843, 0.3849], ["Si", 0.8729, 0.6288, 0.3796], ["Si", 0.0013, 0.2487, 0.3401], ["Si", 0.2538, 0.0046, 0.3409], ["Si", 0.9965, 0.7477, 0.3359], ["Si", 0.2558, 0.5053, 0.3374], ["Si", 0.4966, 0.2462, 0.3407], ["Si", 0.7533, 0.0023, 0.3408], ["Si", 0.5038, 0.7556, 0.3405], ["Si", 0.7492, 0.4991, 0.339], ["Si", 0.125, 0.125, 0.2965], ["Si", 0.375, 0.375, 0.2965], ["Si", 0.125, 0.625, 0.2965], ["Si", 0.375, 0.875, 0.2965], ["Si", 0.625, 0.125, 0.2965], ["Si", 0.875, 0.375, 0.2965], ["Si", 0.625, 0.625, 0.2965], ["Si", 0.875, 0.875, 0.2965], ["Si", 0.0, 0.0, 0.2542], ["Si", 0.25, 0.25, 0.2542], ["Si", 0.0, 0.5, 0.2542], ["Si", 0.25, 0.75, 0.2542], ["Si", 0.5, 0.0, 0.2542], ["Si", 0.75, 0.25, 0.2542], ["Si", 0.5, 0.5, 0.2542], ["Si", 0.75, 0.75, 0.2542], ["Si", 0.125, 0.375, 0.2118], ["Si", 0.375, 0.125, 0.2118], ["Si", 0.125, 0.875, 0.2118], ["Si", 0.375, 0.625, 0.2118], ["Si", 0.625, 0.375, 0.2118], ["Si", 0.875, 0.125, 0.2118], ["Si", 0.625, 0.875, 0.2118], ["Si", 0.875, 0.625, 0.2118], ["Si", 0.0, 0.25, 0.1694], ["Si", 0.25, 0.0, 0.1694], ["Si", 0.0, 0.75, 0.1694], ["Si", 0.25, 0.5, 0.1694], ["Si", 0.5, 0.25, 0.1694], ["Si", 0.75, 0.0, 0.1694], ["Si", 0.5, 0.75, 0.1694], ["Si", 0.75, 0.5, 0.1694], ["Si", 0.125, 0.125, 0.1271], ["Si", 0.375, 0.375, 0.1271], ["Si", 0.125, 0.625, 0.1271], ["Si", 0.375, 0.875, 0.1271], ["Si", 0.625, 0.125, 0.1271], ["Si", 0.875, 0.375, 0.1271], ["Si", 0.625, 0.625, 0.1271], ["Si", 0.875, 0.875, 0.1271], ["Si", 0.0032, 0.9945, 0.0841], ["Si", 0.2464, 0.2526, 0.087], ["Si", 0.997, 0.5006, 0.0832], ["Si", 0.2486, 0.752, 0.0835], ["Si", 0.499, 0.9991, 0.0836], ["Si", 0.7505, 0.2496, 0.0844], ["Si", 0.5004, 0.4983, 0.0853], ["Si", 0.7512, 0.7483, 0.0846], ["Si", 0.1157, 0.3639, 0.043], ["Si", 0.3707, 0.1328, 0.045], ["Si", 0.124, 0.87, 0.0379], ["Si", 0.3713, 0.6206, 0.0438], ["Si", 0.6256, 0.3731, 0.0422], ["Si", 0.8706, 0.1171, 0.0437], ["Si", 0.619, 0.8639, 0.0421], ["Si", 0.8763, 0.6279, 0.0395], ["Si", 0.0175, 0.209, 0.001], ["Si", 0.2368, 0.0227, 0.0028], ["Si", 0.9716, 0.7745, 0.9932], ["Si", 0.2538, 0.4808, 0.0048], ["Si", 0.4692, 0.2806, 0.0025], ["Si", 0.7585, 0.9778, 0.003], ["Si", 0.5207, 0.7097, 0.9999], ["Si", 0.7342, 0.5128, 0.0004], ["O", 0.242, 0.7828, 0.9437], ["O", 0.1136, 0.7799, 0.5206], ["O", 0.6734, 0.0622, 0.8802], ["O", 0.4539, 0.7562, 0.9591], ["Zr", 0.9279, 0.2512, 0.7412], ["Si", 0.3325, 0.0387, 0.8657], ["Si", 0.4064, 0.0279, 0.7743], ["Si", 0.6555, 0.6005, 0.4909], ["O", 0.8024, 0.9925, 0.7945], ["O", 0.1902, 0.2779, 0.469], ["O", 0.942, 0.3709, 0.5301], ["Zr", 0.114, 0.2508, 0.8997], ["O", 0.2651, 0.9737, 0.5203], ["O", 0.5299, 0.2729, 0.6184], ["O", 0.9648, 0.572, 0.7794], ["O", 0.1285, 0.6257, 0.4333], ["Zr", 0.3732, 0.3476, 0.6075], ["Si", 0.5523, 0.8706, 0.7133], ["O", 0.5163, 0.887, 0.5834], ["O", 0.4204, 0.1356, 0.8893], ["O", 0.6618, 0.5881, 0.788], ["O", 0.1304, 0.7762, 0.7657], ["O", 0.5102, 0.3725, 0.7685], ["O", 0.7557, 0.8577, 0.9126], ["O", 0.576, 0.5618, 0.8632], ["Zr", 0.1211, 0.9398, 0.7482], ["O", 0.1782, 0.5218, 0.9636], ["O", 0.5138, 0.9245, 0.9183], ["O", 0.2476, 0.4243, 0.6663], ["O", 0.4428, 0.9155, 0.7437], ["Si", 0.3738, 0.8698, 0.9355], ["O", 0.3809, 0.3829, 0.4364], ["O", 0.5505, 0.721, 0.7136], ["O", 0.5, 0.2421, 0.9546], ["O", 0.8052, 0.4461, 0.9606], ["O", 0.1486, 0.3543, 0.8516], ["O", 0.1439, 0.5394, 0.5394], ["O", 0.3304, 0.7037, 0.5463], ["O", 0.4483, 0.3803, 0.888], ["O", 0.2652, 0.8151, 0.4583], ["O", 0.5606, 0.4973, 0.6897], ["O", 0.5175, 0.1267, 0.7674], ["Si", 0.1271, 0.3284, 0.6599], ["O", 0.2546, 0.356, 0.7639], ["O", 0.9595, 0.9264, 0.8546], ["O", 0.7868, 0.3555, 0.734], ["O", 0.037, 0.6308, 0.8698], ["Zr", 0.1769, 0.6427, 0.9172], ["O", 0.1074, 0.2103, 0.56], ["O", 0.9516, 0.7647, 0.6596], ["O", 0.1254, 0.1144, 0.9828], ["O", 0.8008, 0.4593, 0.8397], ["O", 0.5666, 0.1455, 0.5491], ["Zr", 0.1553, 0.356, 0.5243], ["O", 0.3498, 0.5428, 0.736], ["O", 0.6034, 0.6502, 0.5341], ["O", 0.6362, 0.2454, 0.8287], ["Si", 0.2657, 0.555, 0.6942], ["O", 0.0301, 0.0764, 0.7902], ["O", 0.5315, 0.9154, 0.6658], ["O", 0.9925, 0.7324, 0.9443], ["O", 0.7846, 0.6894, 0.8508], ["O", 0.0123, 0.3197, 0.7911], ["Si", 0.5149, 0.2459, 0.7984], ["O", 0.5472, 0.5372, 0.464], ["O", 0.3155, 0.3457, 0.5503], ["O", 0.6279, 0.61, 0.9852], ["Zr", 0.4818, 0.6739, 0.5776], ["Si", 0.507, 0.629, 0.676], ["Si", 0.1854, 0.1283, 0.5924], ["O", 0.8036, 0.289, 0.4652], ["Si", 0.8657, 0.4048, 0.488], ["O", 0.7514, 0.279, 0.9043], ["O", 0.7608, 0.4999, 0.5018], ["O", 0.1633, 0.9089, 0.6899], ["Si", 0.1827, 0.6791, 0.5509], ["O", 0.3938, 0.989, 0.8225], ["O", 0.1294, 0.6059, 0.6997], ["Zr", 0.19, 0.2306, 0.8022], ["O", 0.8771, 0.8695, 0.437], ["O", 0.3376, 0.9812, 0.969], ["O", 0.4884, 0.9889, 0.4794], ["O", 0.9726, 0.4634, 0.4596], ["O", 0.8711, 0.8854, 0.9903], ["O", 0.6347, 0.133, 0.4381], ["O", 0.4326, 0.5132, 0.5988], ["O", 0.859, 0.0902, 0.7223], ["Si", 0.4339, 0.5135, 0.8652], ["Si", 0.6274, 0.1905, 0.5926], ["O", 0.2638, 0.0709, 0.763], ["O", 0.9688, 0.3893, 0.8973], ["Zr", 0.8986, 0.7785, 0.8862], ["Si", 0.8611, 0.3464, 0.929], ["Si", 0.9184, 0.0343, 0.8233], ["O", 0.9586, 0.2485, 0.9539], ["O", 0.7539, 0.2706, 0.5898], ["Si", 0.6534, 0.9649, 0.9183], ["O", 0.8085, 0.6194, 0.7055], ["Si", 0.1793, 0.8873, 0.493], ["Si", 0.7289, 0.1893, 0.8643], ["O", 0.371, 0.3919, 0.9946], ["O", 0.0209, 0.3812, 0.63], ["Zr", 0.7895, 0.6879, 0.6451], ["O", 0.378, 0.5059, 0.8179], ["O", 0.3308, 0.1111, 0.5828], ["O", 0.5835, 0.6739, 0.6352], ["O", 0.0752, 0.9696, 0.468], ["Zr", 0.0979, 0.8492, 0.6367], ["O", 0.6551, 0.0683, 0.6194], ["O", 0.7358, 0.8483, 0.6217], ["O", 0.0664, 0.2759, 0.7015], ["Zr", 0.8829, 0.3932, 0.5901], ["Si", 0.3718, 0.4428, 0.7728], ["Zr", 0.6861, 0.5048, 0.7352], ["O", 0.6885, 0.9103, 0.7278], ["Si", 0.7023, 0.5735, 0.8363], ["Zr", 0.9928, 0.6823, 0.7333], ["O", 0.8215, 0.5545, 0.6051], ["Si", 0.6112, 0.9281, 0.6226], ["O", 0.6946, 0.0356, 0.9618], ["O", 0.1098, 0.0083, 0.6066], ["O", 0.2077, 0.2279, 0.6332], ["Zr", 0.4373, 0.0146, 0.5403], ["O", 0.3788, 0.24, 0.8183], ["O", 0.8712, 0.1596, 0.8475], ["O", 0.3043, 0.9172, 0.8912], ["Si", 0.4101, 0.2619, 0.9147], ["O", 0.1523, 0.7176, 0.5991], ["O", 0.3341, 0.5942, 0.8897], ["O", 0.196, 0.1159, 0.8601], ["O", 0.3593, 0.6412, 0.6667], ["O", 0.7162, 0.7105, 0.4644], ["O", 0.9302, 0.8691, 0.7393], ["Si", 0.8153, 0.9653, 0.7448], ["O", 0.2646, 0.2771, 0.9283], ["Zr", 0.9824, 0.4774, 0.8332]]}, "structure_after_r2scan": {"lattice_angstrom": [[10.88, 0.0, 0.0], [0.0, 10.88, 0.0], [0.0, 0.0, 32.104]], "sites_fractional": [["Si", 0.9924, 0.9601, 0.4245], ["Si", 0.2689, 0.2879, 0.4242], ["Si", 0.0312, 0.5249, 0.4173], ["Si", 0.2279, 0.7327, 0.4177], ["Si", 0.5277, 0.0302, 0.4307], ["Si", 0.7392, 0.2303, 0.4225], ["Si", 0.4861, 0.4804, 0.4212], ["Si", 0.7698, 0.7761, 0.4218], ["Si", 0.133, 0.3803, 0.3772], ["Si", 0.3739, 0.1267, 0.388], ["Si", 0.1221, 0.869, 0.3757], ["Si", 0.3822, 0.6282, 0.3815], ["Si", 0.6285, 0.3709, 0.3809], ["Si", 0.8877, 0.1203, 0.3854], ["Si", 0.6243, 0.8858, 0.3838], ["Si", 0.8728, 0.6265, 0.3816], ["Si", 0.0016, 0.2493, 0.3397], ["Si", 0.2536, 0.004, 0.3403], ["Si", 0.995, 0.7458, 0.3364], ["Si", 0.2571, 0.5068, 0.3371], ["Si", 0.4968, 0.2464, 0.3401], ["Si", 0.7547, 0.0037, 0.3401], ["Si", 0.5047, 0.756, 0.3399], ["Si", 0.75, 0.4994, 0.3391], ["Si", 0.125, 0.125, 0.2965], ["Si", 0.375, 0.375, 0.2965], ["Si", 0.125, 0.625, 0.2965], ["Si", 0.375, 0.875, 0.2965], ["Si", 0.625, 0.125, 0.2965], ["Si", 0.875, 0.375, 0.2965], ["Si", 0.625, 0.625, 0.2965], ["Si", 0.875, 0.875, 0.2965], ["Si", 0.0, 0.0, 0.2542], ["Si", 0.25, 0.25, 0.2542], ["Si", 0.0, 0.5, 0.2542], ["Si", 0.25, 0.75, 0.2542], ["Si", 0.5, 0.0, 0.2542], ["Si", 0.75, 0.25, 0.2542], ["Si", 0.5, 0.5, 0.2542], ["Si", 0.75, 0.75, 0.2542], ["Si", 0.125, 0.375, 0.2118], ["Si", 0.375, 0.125, 0.2118], ["Si", 0.125, 0.875, 0.2118], ["Si", 0.375, 0.625, 0.2118], ["Si", 0.625, 0.375, 0.2118], ["Si", 0.875, 0.125, 0.2118], ["Si", 0.625, 0.875, 0.2118], ["Si", 0.875, 0.625, 0.2118], ["Si", 0.0, 0.25, 0.1694], ["Si", 0.25, 0.0, 0.1694], ["Si", 0.0, 0.75, 0.1694], ["Si", 0.25, 0.5, 0.1694], ["Si", 0.5, 0.25, 0.1694], ["Si", 0.75, 0.0, 0.1694], ["Si", 0.5, 0.75, 0.1694], ["Si", 0.75, 0.5, 0.1694], ["Si", 0.125, 0.125, 0.1271], ["Si", 0.375, 0.375, 0.1271], ["Si", 0.125, 0.625, 0.1271], ["Si", 0.375, 0.875, 0.1271], ["Si", 0.625, 0.125, 0.1271], ["Si", 0.875, 0.375, 0.1271], ["Si", 0.625, 0.625, 0.1271], ["Si", 0.875, 0.875, 0.1271], ["Si", 0.004, 0.9937, 0.0842], ["Si", 0.2472, 0.2518, 0.0869], ["Si", 0.9975, 0.5, 0.0833], ["Si", 0.2496, 0.7516, 0.0837], ["Si", 0.5001, 0.9983, 0.0836], ["Si", 0.7508, 0.2498, 0.0847], ["Si", 0.501, 0.4972, 0.0856], ["Si", 0.7509, 0.7483, 0.0842], ["Si", 0.117, 0.3651, 0.0428], ["Si", 0.3724, 0.132, 0.0448], ["Si", 0.1251, 0.8691, 0.0378], ["Si", 0.3737, 0.6206, 0.0443], ["Si", 0.6262, 0.3725, 0.042], ["Si", 0.8714, 0.1178, 0.0441], ["Si", 0.62, 0.8648, 0.041], ["Si", 0.876, 0.6261, 0.0392], ["Si", 0.0184, 0.21, 0.0018], ["Si", 0.2364, 0.0235, 0.0031], ["Si", 0.9722, 0.7724, 0.994], ["Si", 0.2573, 0.4805, 0.0053], ["Si", 0.4698, 0.2804, 0.0026], ["Si", 0.7636, 0.9779, 0.0032], ["Si", 0.5211, 0.7092, 0.0], ["Si", 0.733, 0.5128, 0.0002], ["O", 0.2363, 0.7868, 0.9418], ["O", 0.1134, 0.7815, 0.5202], ["O", 0.6733, 0.0568, 0.8797], ["O", 0.4445, 0.7522, 0.9604], ["Zr", 0.9275, 0.2528, 0.7409], ["Si", 0.336, 0.0373, 0.8651], ["Si", 0.4056, 0.0266, 0.7729], ["Si", 0.6555, 0.6052, 0.4887], ["O", 0.8065, 0.9728, 0.7942], ["O", 0.1939, 0.271, 0.4678], ["O", 0.9356, 0.3729, 0.5298], ["Zr", 0.1158, 0.248, 0.9011], ["O", 0.2624, 0.9739, 0.5205], ["O", 0.5286, 0.2802, 0.6142], ["O", 0.9664, 0.5741, 0.7799], ["O", 0.1316, 0.6256, 0.4342], ["Zr", 0.3679, 0.3466, 0.603], ["Si", 0.5509, 0.8669, 0.712], ["O", 0.5091, 0.8867, 0.5819], ["O", 0.4244, 0.1342, 0.8887], ["O", 0.6665, 0.59, 0.7868], ["O", 0.1284, 0.7812, 0.7646], ["O", 0.5095, 0.3715, 0.7687], ["O", 0.7567, 0.855, 0.9133], ["O", 0.5772, 0.5612, 0.8617], ["Zr", 0.1204, 0.9423, 0.7448], ["O", 0.1828, 0.5226, 0.9637], ["O", 0.5181, 0.9229, 0.9229], ["O", 0.2451, 0.4217, 0.6673], ["O", 0.4432, 0.913, 0.7429], ["Si", 0.3733, 0.8695, 0.9361], ["O", 0.3803, 0.3841, 0.4367], ["O", 0.5496, 0.7171, 0.7122], ["O", 0.5024, 0.241, 0.9545], ["O", 0.802, 0.4448, 0.9597], ["O", 0.1475, 0.3502, 0.8518], ["O", 0.1386, 0.5411, 0.5396], ["O", 0.3342, 0.698, 0.5401], ["O", 0.4514, 0.3784, 0.8871], ["O", 0.2648, 0.8173, 0.4577], ["O", 0.5622, 0.4956, 0.6885], ["O", 0.5157, 0.1266, 0.7664], ["Si", 0.1274, 0.3246, 0.6604], ["O", 0.2533, 0.3542, 0.7644], ["O", 0.9609, 0.926, 0.856], ["O", 0.7947, 0.3664, 0.7321], ["O", 0.0382, 0.626, 0.8695], ["Zr", 0.1785, 0.6414, 0.9171], ["O", 0.1028, 0.22, 0.5588], ["O", 0.9524, 0.7671, 0.6503], ["O", 0.1257, 0.1159, 0.9829], ["O", 0.802, 0.4594, 0.8391], ["O", 0.5689, 0.1436, 0.5473], ["Zr", 0.1506, 0.3602, 0.52], ["O", 0.3493, 0.5404, 0.736], ["O", 0.6079, 0.6429, 0.5343], ["O", 0.6345, 0.2415, 0.8283], ["Si", 0.2647, 0.5522, 0.6943], ["O", 0.0294, 0.0716, 0.7897], ["O", 0.526, 0.911, 0.6647], ["O", 0.992, 0.7278, 0.9449], ["O", 0.7857, 0.6897, 0.8508], ["O", 0.013, 0.318, 0.7906], ["Si", 0.5136, 0.2444, 0.7981], ["O", 0.5467, 0.538, 0.4634], ["O", 0.3121, 0.3524, 0.5458], ["O", 0.6284, 0.611, 0.9841], ["Zr", 0.4799, 0.672, 0.5748], ["Si", 0.5058, 0.6256, 0.6741], ["Si", 0.1847, 0.134, 0.5891], ["O", 0.8036, 0.292, 0.4641], ["Si", 0.8683, 0.4072, 0.486], ["O", 0.7543, 0.2733, 0.9035], ["O", 0.7703, 0.5128, 0.4948], ["O", 0.1626, 0.9075, 0.6869], ["Si", 0.187, 0.6791, 0.5484], ["O", 0.3938, 0.989, 0.8212], ["O", 0.1284, 0.6041, 0.7003], ["Zr", 0.1895, 0.2285, 0.8026], ["O", 0.8772, 0.8704, 0.4375], ["O", 0.3324, 0.9837, 0.9675], ["O", 0.4863, 0.9889, 0.4774], ["O", 0.9882, 0.454, 0.4605], ["O", 0.876, 0.8867, 0.9893], ["O", 0.6352, 0.1342, 0.4389], ["O", 0.4221, 0.516, 0.5979], ["O", 0.8482, 0.0944, 0.725], ["Si", 0.4356, 0.5125, 0.865], ["Si", 0.6253, 0.1904, 0.591], ["O", 0.2637, 0.0699, 0.7615], ["O", 0.9685, 0.3864, 0.897], ["Zr", 0.8989, 0.7768, 0.8875], ["Si", 0.8608, 0.3441, 0.929], ["Si", 0.9182, 0.0273, 0.8225], ["O", 0.9594, 0.2484, 0.9541], ["O", 0.756, 0.2643, 0.5899], ["Si", 0.6561, 0.9643, 0.9195], ["O", 0.8115, 0.6264, 0.7029], ["Si", 0.1779, 0.8888, 0.4918], ["Si", 0.7277, 0.1843, 0.8637], ["O", 0.3729, 0.3918, 0.9933], ["O", 0.0174, 0.3802, 0.6328], ["Zr", 0.7903, 0.6892, 0.6415], ["O", 0.3773, 0.5053, 0.8179], ["O", 0.3308, 0.1231, 0.5792], ["O", 0.5802, 0.6714, 0.6333], ["O", 0.074, 0.972, 0.4675], ["Zr", 0.1024, 0.8515, 0.6323], ["O", 0.6428, 0.0691, 0.6196], ["O", 0.7284, 0.8485, 0.6194], ["O", 0.0702, 0.2639, 0.7016], ["Zr", 0.8848, 0.3877, 0.5902], ["Si", 0.3713, 0.441, 0.773], ["Zr", 0.6897, 0.512, 0.7331], ["O", 0.6874, 0.9065, 0.7261], ["Si", 0.7043, 0.5741, 0.8354], ["Zr", 0.9932, 0.681, 0.7339], ["O", 0.8189, 0.5482, 0.6038], ["Si", 0.6033, 0.9271, 0.621], ["O", 0.704, 0.0385, 0.9613], ["O", 0.1122, 0.0123, 0.6031], ["O", 0.207, 0.2295, 0.6311], ["Zr", 0.4366, 0.0166, 0.537], ["O", 0.3777, 0.2384, 0.818], ["O", 0.8661, 0.1545, 0.844], ["O", 0.3163, 0.9127, 0.8896], ["Si", 0.414, 0.2606, 0.9144], ["O", 0.1713, 0.7204, 0.5974], ["O", 0.337, 0.5931, 0.8899], ["O", 0.199, 0.1136, 0.8607], ["O", 0.3575, 0.6383, 0.6669], ["O", 0.7038, 0.7243, 0.464], ["O", 0.9305, 0.871, 0.7336], ["Si", 0.8137, 0.9615, 0.7437], ["O", 0.2681, 0.2759, 0.9277], ["Zr", 0.9841, 0.4753, 0.8342]]}, "definitions": "The barrier for holes is the channel's valence edge less the insulator's, and that for electrons is the insulator's conduction edge less the channel's. By our own rule, the glass's valence edge passes over one filled level for every 20 anions, which in oxides usually puts it 0.2 to 0.7 eV under the highest, and with nitrogen can put it further. Its conduction edge passes over up to as many empty levels that are spread over fewer than ten atoms.", "run_times": ["r²SCAN and HSE06 on the channel's crystal in our DFT code (8 atoms): 26 s on 16 vCPUs (Intel Xeon).", "melt, quench and vibrations of the glass with PET-MAD, 6 runs (105 atoms): 914 to 1,838 s each on 4 vCPUs (AMD EPYC, Intel Xeon).", "r²SCAN relaxation of the glass in our DFT code, 6 runs (105 atoms): 167 to 313 s each on 16 vCPUs (AMD EPYC).", "levels of the glass in our DFT code, once with HSE06 and twice with dielectric-dependent PBE0, 6 runs (105 atoms): 193 to 270 s each on 16 vCPUs (AMD EPYC).", "melt and quench of the insulator on the channel with PET-MAD, 10 runs (224 atoms): 1,053 to 1,274 s each on 16 vCPUs (AMD EPYC).", "r²SCAN relaxation of the stack in our DFT code, 10 runs (224 atoms): 107 to 397 s each on 16 vCPUs (AMD EPYC, Intel Xeon)."]}